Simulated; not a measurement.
{"formula": "GaMoO4F", "space_group": "P4/nmm", "property": "phonon spectrum", "method": {"name": "harmonic phonons by finite displacements in r²SCAN", "program": "Our DFT code for the forces and phonopy 4.13 for the interpolation, with our own scripts for the force constants and sums", "known_error": "In our tests of r²SCAN, 11 of 136 crystals with a measured structure had an imaginary mode, and in 7 crystals whose lowest mode was at 20i to 73i cm⁻¹, VASP's lay within 9 cm⁻¹ of it."}, "notes": ["The force constants are from frozen waves at 7 distinct wavevectors, on a superlattice that is at least 15 Å across.", "The LO–TO splitting is from Born charges and ε∞ found by perturbation theory in our DFT code with r²SCAN.", "The optical frequencies at Γ are without the shift of the longitudinal modes.", "The zone's boundary is listed only where a wave doubles the cell.", "The dispersion's lines are in the reciprocal axes of the conventional cell, and run from Γ up to the wave that doubles the primitive cell. A point with * is interpolated, which is least sure for the lowest branches, and can make a real mode imaginary. At ζ = 0 the longitudinal modes have their shift for that direction.", "A negative frequency is an imaginary one.", "The remaining notes are on the crystal's structure and ground state.", "In a wide-gap oxide of Ti, V, Nb, Ta, Mo or W, the gap in r²SCAN is typically 0 to 15% below the measured edge of absorption, by our tests."], "caution": "Some of these results are doubtful; see the notes after them.", "structure": {"origin_choice": 2, "cell": {"a": 6.774, "c": 3.977}, "sites": [["Ga", "2c", 0.25, 0.25, 0.2578], ["Mo", "2a", 0.75, 0.25, 0], ["O", "8i", 0.25, 0.5345, 0.2478], ["F", "2c", 0.25, 0.25, 0.7467]], "relaxed_in": "r²SCAN", "starting_structure": "a calculated one from the Open Quantum Materials Database"}, "values": {"has_imaginary_modes": true, "most_imaginary_frequency_cm-1": -81, "most_imaginary_at": "Γ", "highest_frequency_cm-1": 1012, "optical_frequencies_at_gamma_cm-1": [-81, 86, 103, 103, 118, 143, 176, 176, 181, 181, 204, 204, 225, 225, 244, 292, 294, 294, 300, 300, 304, 358, 362, 370, 370, 374, 374, 392, 400, 438, 461, 777, 878, 878, 882, 882, 965, 969, 999], "highest_longitudinal_frequency_at_gamma_cm-1": 1007, "frequencies_at_zone_boundary_cm-1": {"A": [-22, -22, 78, 78, 157, 157, 162, 162, 167, 167, 214, 214, 215, 215, 239, 239, 239, 239, 263, 263, 281, 281, 323, 323, 333, 333, 377, 377, 378, 378, 423, 423, 446, 446, 789, 789, 881, 881, 962, 962, 985, 985], "R": [32, 32, 100, 100, 114, 114, 115, 115, 180, 180, 181, 181, 226, 226, 239, 239, 250, 250, 267, 267, 304, 304, 337, 337, 337, 337, 351, 351, 391, 391, 408, 408, 458, 458, 819, 819, 869, 869, 944, 944, 989, 989], "Z": [42, 42, 43, 43, 108, 114, 129, 129, 131, 138, 138, 208, 208, 220, 220, 253, 260, 265, 282, 313, 313, 316, 322, 322, 336, 347, 371, 373, 376, 376, 390, 390, 477, 486, 799, 863, 863, 875, 875, 962, 978, 999], "X": [69, 69, 74, 74, 105, 105, 120, 120, 151, 151, 165, 165, 185, 185, 228, 228, 253, 253, 289, 289, 290, 290, 313, 313, 359, 359, 361, 361, 373, 373, 418, 418, 448, 448, 818, 818, 880, 880, 986, 986, 998, 998], "M": [90, 90, 100, 100, 100, 100, 126, 126, 165, 165, 168, 168, 192, 192, 234, 234, 242, 242, 270, 270, 281, 281, 308, 308, 347, 347, 374, 374, 389, 389, 432, 432, 447, 447, 798, 798, 855, 855, 993, 993, 1012, 1012]}, "dispersion_cm-1": {"(ζ, 0, 0)": {"ζ = 0": [-81, 0, 0, 0, 86, 103, 103, 118, 143, 176, 177, 181, 181, 204, 204, 225, 244, 263, 292, 294, 300, 300, 304, 322, 358, 362, 370, 370, 374, 392, 400, 410, 438, 461, 777, 878, 882, 882, 965, 969, 999, 1007], "ζ = 1/4*": [-44, 36, 39, 73, 97, 97, 118, 126, 143, 163, 173, 177, 178, 196, 219, 225, 235, 260, 286, 293, 293, 298, 328, 329, 332, 354, 366, 371, 373, 384, 410, 418, 437, 459, 788, 858, 879, 881, 973, 980, 996, 1005], "ζ = 1/2": [69, 69, 74, 74, 105, 105, 120, 120, 151, 151, 165, 165, 185, 185, 228, 228, 253, 253, 289, 289, 290, 290, 313, 313, 359, 359, 361, 361, 373, 373, 418, 418, 448, 448, 818, 818, 880, 880, 986, 986, 998, 998]}, "(ζ, ζ, 0)": {"ζ = 0": [-81, 0, 0, 0, 86, 103, 103, 118, 143, 176, 177, 181, 181, 204, 204, 225, 244, 263, 292, 294, 300, 300, 304, 322, 358, 362, 370, 370, 374, 392, 400, 410, 438, 461, 777, 878, 882, 882, 965, 969, 999, 1007], "ζ = 1/4*": [43, 51, 60, 98, 99, 113, 124, 124, 140, 159, 169, 170, 182, 195, 222, 226, 231, 261, 272, 274, 296, 317, 320, 332, 338, 344, 344, 380, 382, 383, 417, 429, 434, 456, 790, 845, 867, 868, 982, 990, 996, 1012], "ζ = 1/2": [90, 90, 100, 100, 100, 100, 126, 126, 165, 165, 168, 168, 192, 192, 234, 234, 242, 242, 270, 270, 281, 281, 308, 308, 347, 347, 374, 374, 389, 389, 432, 432, 447, 447, 798, 798, 855, 855, 993, 993, 1012, 1012]}, "(0, 0, ζ)": {"ζ = 0": [-81, 0, 0, 0, 86, 103, 103, 118, 176, 176, 177, 181, 181, 204, 204, 225, 225, 244, 292, 294, 294, 300, 300, 304, 358, 370, 370, 374, 374, 392, 400, 433, 461, 472, 777, 878, 878, 882, 882, 969, 999, 1006], "ζ = 1/4*": [42, 53, 53, 96, 100, 101, 101, 125, 125, 158, 158, 198, 205, 205, 217, 231, 231, 262, 280, 303, 303, 305, 314, 314, 324, 372, 372, 381, 381, 383, 388, 411, 469, 476, 785, 867, 867, 884, 884, 968, 989, 1005], "ζ = 1/2": [42, 42, 43, 43, 108, 114, 129, 129, 131, 138, 138, 208, 208, 220, 220, 253, 260, 265, 282, 313, 313, 316, 322, 322, 336, 347, 371, 373, 376, 376, 390, 390, 477, 486, 799, 863, 863, 875, 875, 962, 978, 999]}}, "density_of_states": {"bin_width_cm-1": 100, "percent_of_modes": [10, 20, 20, 22, 9, 0, 0, 2, 8, 8, 1], "percent_imaginary": 0.3}, "mean_frequency_cm-1": null, "zero_point_energy_meV_per_atom": null, "vibrational_entropy_J_per_K_mol_atoms": null, "isochoric_heat_capacity_J_per_K_mol_atoms": null}, "ground_state": {"method": "r²SCAN", "program": "our DFT code", "energy_above_hull_meV_per_atom": 19, "magnetic_order": "none"}, "notes_on_the_results": {"notes": ["There are imaginary modes at 2 of the 7 wavevectors that were calculated. The lowest calculated mode is 81i cm⁻¹ at Γ. It has 100% of its kinetic energy on O, and moves the atoms mostly perpendicular to c. O moves furthest. So the crystal would distort at 0 K, unless zero-point motion prevents it. Heat can make such a structure stable, which harmonic phonons can't show.", "The sums over the modes don't count as values, since they need every mode to be real. With every imaginary mode, which is 0.3% of all, taken as a real one of the same size, the sums over the zone give a mean frequency of 376 cm⁻¹, a zero-point energy of 69.9 meV per atom, and at 298 K an entropy of 21.2 and a heat capacity of 18.8 J/(K·mol of atoms). The lowest gap in the spectrum runs from 486 to 777 cm⁻¹."]}, "run_times": {"this_property": ["Our DFT code, r²SCAN single point (14 atoms, 128 k-points): 10 s on 4 vCPUs (AMD EPYC).", "Our DFT code, r²SCAN single point, 47 runs: from 8 s (14 atoms, 128 k-points) to 38 s (56 atoms, 32 k-points) on 16 vCPUs (AMD EPYC), summing to 15 min.", "Our DFT code, r²SCAN DFPT permittivity and Born charges with their ground state (14 atoms, 48 k-points, further k-points of its own for the field's response): 8 s on 16 vCPUs (AMD EPYC).", "phonopy, phonon spectrum and thermal properties from given force constants (14 atoms): 3 s on 4 vCPUs (AMD EPYC).", "phonopy, phonon density of states from given force constants (14 atoms): 2 s on 4 vCPUs (AMD EPYC).", "phonopy, phonon dispersion from given force constants (14 atoms): 1 s on 4 vCPUs (AMD EPYC).", "Together these used 4.0 vCPU-hours."]}}